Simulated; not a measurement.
{"formula": "Ca3Ag", "space_group": "Pnma", "property": "plasma frequency and Fermi velocity", "method": {"name": "r²SCAN", "program": "The DFT code and BoltzTraP2 26.3.1", "known_error": "In our tests on 28 metals, its plasma frequencies missed the measured ones by 13% in the median and were mostly too high, most of all in the magnets Fe and FeSn, at 1.7 and 2.6 times the measured."}, "notes": ["BoltzTraP2 interpolated the bands from 3192 irreducible k-points. The sums over the Fermi surface are at 300 K, without spin–orbit coupling. The plasma frequency is Drude's, unscreened. All electrons are taken to have one mean free path λ, which isn't calculated. Correlations that make electrons heavier are left out."], "structure": {"cell": {"a": 7.923, "b": 10.096, "c": 6.877}, "sites": [["Ca", "4c", 0.0339, 0.25, 0.1384], ["Ca", "8d", 0.1771, 0.0623, 0.6611], ["Ag", "4c", 0.3806, 0.25, 0.9477]], "relaxed_in": "r²SCAN", "starting_structure": "a calculated one from the Alexandria database"}, "values": {"plasma_frequency_eV": 3.15, "rms_fermi_velocity_1e5_m_per_s": 3.76, "resistivity_times_mean_free_path_1e-16_ohm_m2": 20.0, "lowest_plasma_frequency_eV": 3.04, "highest_plasma_frequency_eV": 3.36, "resistivity_times_mean_free_path_along_best_axis_1e-16_ohm_m2": 17.8, "resistivity_times_mean_free_path_along_worst_axis_1e-16_ohm_m2": 21.9}, "ground_state": {"method": "r²SCAN", "program": "dft", "energy_above_hull_meV_per_atom": 0, "magnetic_order": "none"}, "notes_on_the_results": {"notes": ["The plasma frequency is 3.36 eV along b, 3.05 along a and 3.04 along c, with a root mean square of 3.15. On their own k-mesh, these sums have 0.92 states per eV and atom at the Fermi level.", "The resistivity times λ is 17.8 × 10⁻¹⁶ Ω m² along b, 20.6 along c and 21.9 along a, with a harmonic mean of 20.0."]}, "run_times": {"this_property": ["r²SCAN single point with band energies, 12 runs (16 atoms, 90 k-points): from 16 s (bands at 36 k-points) to 1.8 min (bands at 488 k-points) on 16 vCPUs, summing to 12 min.", "BoltzTraP2, band interpolation and Boltzmann transport, 5 runs (16 atoms, 10 bands): from 2 s (36 irreducible k-points) to 10 s (1,190 irreducible k-points) on 4 vCPUs (AMD EPYC), summing to 23 s.", "BoltzTraP2, band interpolation and Boltzmann transport (16 atoms, 10 bands, 3,192 irreducible k-points): 33 s on 32 vCPUs (Intel Xeon).", "Together these used 3.4 vCPU-hours."]}}